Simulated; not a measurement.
{"property": "capture of carriers at a defect's level", "host": "bulk 2H-MoS₂", "formula": "MoS2", "space_group": "P6_3/mmc", "defect": "Ti on a site of Mo", "symbol": "Ti_Mo", "level": "(-1/-2)", "series": ["Capture at the levels of Ti_Mo in bulk 2H-MoS₂", "Capture at the (-1/-2) level of Ti_Mo in bulk 2H-MoS₂, alone and with a neighbouring defect", "Capture at the (-1/-2) level of defects on a site of Mo in bulk 2H-MoS₂", "Capture at the (-1/-2) level of Ti on a cation's site, in several hosts"], "method": "Every value is calculated by DFT, and not measured, in our plane-wave PAW DFT code. Each is under its method's name: the screened hybrid HSE06; DD-r²SCAN, which is r²SCAN with a share of 1/ε∞ = 0.084 of unscreened exact exchange; the middle-range hybrid HISS; or plain r²SCAN, whose gap is too narrow. The cell has 120 sites, on the measured lattice (Physical Review B 65, 0921051, 2002), with one mean-value k-point and smooth cutoffs centred on 330 eV (HSE06 and HISS) and 450 eV (DD-r²SCAN and r²SCAN). Each charge's start came from a search of many sites, shapes and spins in r²SCAN and HSE06, on an earlier build. HSE06 relaxed those starts. To find two states that a downhill path joins, one charge's structure is then given the other charge and relaxed. Each method relaxed both states at those spins, and followed each along the line through the minima, with closed shells kept unpolarised. Lower electronic states were searched for at both minima's structures, and not at the other points. The points take a looser SCF tolerance than the default, which moved a test's energy by under 0.2 meV. Where the carrier leaves its orbital on the defect, the difference of the two curves is extended as a straight line. Levels have Kumagai and Oba's correction (Phys. Rev. B 89, 195205), and count from that method's own band edges. The ions beyond the cell are added, as a second vibration that a point charge displaces, to the relaxation energies, Huang–Rhys factors, light, barriers and cross-sections. Cross-sections follow Alkauskas, Yan and Van de Walle (Phys. Rev. B 90, 075202), on each method's anharmonic curves. All take HSE06's electron–phonon coupling with the bands within 26 meV of the edge, uncorrected for the cell's charge, and a point charge's Sommerfeld factor at HSE06's harmonic mean mass. That analysis is by our own code. There is no spin–orbit coupling, dispersion term, vibrational entropy or narrowing of the gap by vibrations.", "lab_check": {"result": "This kind missed most of the marks that were set before it was compared with measurements. Only its levels passed. The figures are HSE06's, mostly for Si, Ge and GaN, and no gate oxide or silicon nitride was checked.", "levels": "Passed in HSE06 and DD-r²SCAN, and missed in the other two. 55 of 57 were found, and missed by 0.13 eV on average (10% of the gap), and by up to 0.67. DD-r²SCAN's missed by 0.13, HISS's by 0.18 and r²SCAN's by 0.28. Differences within a host missed by 0.14 eV, which is 90% of their mean size, though those over 0.2 eV had the right sign in 93% of pairs. The only three in oxides (Ga₂O₃ and ZnO) were all about 0.4 eV too shallow (34 to 71% of their depth). HSE06's gaps of GaN and AlN are 8% too narrow, and the other hybrids' 5 to 16% too wide. Oxides' gaps may be further off.", "relaxation_energies": "Missed. 20 were too large by 0.17 eV on average (53% of the measured mean), as an offset and not a factor, and the other hybrids' were larger still. In GaN about 0.07 eV of that comes from how the measured ones are defined. Changes within a host were good to 28%, and those over 0.1 eV had the right sign in 96% of pairs. Ten phonon energies were 37% too low, largely as they leave out the ions beyond the cell.", "light": "Missed. All 16 energies were too low, by 0.45 eV on average (17%; DD-r²SCAN's missed by 12% and HISS's by 11%) and by up to 1.3 in ZnO, though changes over 0.2 eV within a host all had the right sign. Ten widths in GaN were within 11% on average, but their order was unreliable.", "cross_sections": "Missed badly. 30 of 44 got a value. The 16 that release under three times their relaxation energy were off by a median factor of 10, and by up to 10⁵. The other 14 were off by a median factor of about 6,000, and by up to 10¹⁰ or more, nearly all too low, as were all 7 at attractive centres.", "barriers": "Missed. The cross-sections' own had a value for only 11, which missed by 0.02 eV on average, or as much as their size. Of the 16 classical barriers on the curves, 8 were under 0.1 eV, and the rest were 0.12 to 2.3 eV. So a high barrier or a small cross-section here doesn't show that the real capture is slow."}, "known_error": "A random sample, of 69 levels of 25 defects, was repeated in HSE06 in a cell about twice as large, at one k-point. In gaps over 2 eV the levels moved by 0.3% of the gap on average, the relaxation energies by 1.5% of their mean and the barriers by 5% of theirs. In narrower gaps those were 1.3%, 7% and 27%, the last mostly in a few cases. Cross-sections typically moved under twofold, but at worst by over 10⁵ (in Ge). By the later, fuller set of those repeats, about one in nine distances between the minima, and one in seven Huang–Rhys factors, moved by 10% or more. Searching 26 crossings in all coordinates changed their barriers by about 20% of their mean, and lowered 5 by over 0.1 eV. In a small cell, VASP's HSE06 repeated 172 sums of the two relaxation energies to 0.3% of their mean in the wider gaps, and to 0.5% in the narrower. In one more it ended in another electronic state, and was 55% higher. A barrier that rests on an extended curve is rough. Searching 61 defects again, with three times the random moves, found a lower state at 7 of their 183 stable charges (4%).", "definitions": "Q is the mass-weighted distance along the straight line from the higher charge's minimum (x = 0) to the lower's (x = 1). A charge's relaxation energy is its energy at the other's structure above its own minimum. Its phonon energy is from the cell's curvature along Q about that minimum, and its Huang–Rhys factor counts the phonons in its relaxation. A barrier on the curves is the least classical energy at which the two states meet, with the carrier at its band's edge. Tunnelling or a crossing off the line can make a real activation energy far lower, and a repulsive centre's field adds to it. Marcus's is (released − λ)²/4λ, for the mean relaxation energy λ, where the two are within twofold. A capture is inverted if it releases more than the final charge's relaxation energy. Light's energies are vertical ones, between the level and that band's edge. They're given where they lie in the gap and both charges keep the carrier on the defect, and don't show that it glows. A width is at half height, for a Gaussian. It takes one vibration along the line for all those in the cell, and so is narrower than they would give wherever soft and stiff ones both take part. A cross-section is for direct capture by many phonons alone, into one final structure, and is the coefficient over √(3kT/m), with the density-of-states mass. It leaves out capture through excited or hydrogen-like states, other vibrations, Auger capture and light, so a real one can be far larger. The carrier is taken to be in its band, though many oxides trap holes by themselves. A host's atom between the sites, with an empty site beside it, has sometimes just swung aside by about 1 Å, with its bonds whole. A small v is a vacancy.", "notes_with_values_in_HSE06_unless_they_name_another_method": ["Some of these results are doubtful; see the notes after them."], "band_gap_eV": {"HSE06": 1.34, "DD-r²SCAN": 1.37, "HISS": 1.33, "r²SCAN": 0.99}, "distance_between_the_minima_u½Å": {"HSE06": 0.47, "DD-r²SCAN": 0.41, "HISS": 0.69, "r²SCAN": 0.35}, "longest_move_of_an_atom_Å": {"HSE06": 0.02, "DD-r²SCAN": 0.02, "HISS": 0.03, "r²SCAN": 0.02}, "states": [{"charge": -1, "net_spin_μB": 1, "structure_in_HSE06": "One Ti lies on a 6-fold site of Mo, with 6 S at 2.40 Å.", "relaxation_energy_eV": {"HSE06": 0.02, "DD-r²SCAN": 0.02, "HISS": 0.03, "r²SCAN": 0.01}, "phonon_energy_meV": {"HSE06": 27, "DD-r²SCAN": 28, "HISS": 26, "r²SCAN": 28}, "Huang_Rhys_factor": {"HSE06": 0.73, "DD-r²SCAN": 0.59, "HISS": 1.2, "r²SCAN": 0.44}}, {"charge": -2, "net_spin_μB": 0, "structure_in_HSE06": "One Ti lies on a 6-fold site of Mo, with 6 S at 2.39 Å.", "relaxation_energy_eV": {"HSE06": 0.02, "DD-r²SCAN": 0.02, "HISS": 0.05, "r²SCAN": 0.01}, "phonon_energy_meV": {"HSE06": 28, "DD-r²SCAN": 28, "HISS": 28, "r²SCAN": 28}, "Huang_Rhys_factor": {"HSE06": 0.75, "DD-r²SCAN": 0.58, "HISS": 1.6, "r²SCAN": 0.44}}], "agreement_between_methods": {"the_level_lies": {"in the gap's lower half": "HSE06, DD-r²SCAN, HISS and r²SCAN"}, "the_lower_barrier_on_the_curves_is": {"neither, within 0.05 eV or both too high": "HSE06, DD-r²SCAN and r²SCAN"}, "the_electron's_capture_is": {"inverted": "HSE06, DD-r²SCAN, HISS and r²SCAN"}, "the_hole's_capture_is": {"inverted": "HSE06, DD-r²SCAN, HISS and r²SCAN"}, "range_of_λ_among_the_hybrids_as_percent_of_its_mean": 86}, "atoms_in_HSE06": {"orbital_that_takes_the_carrier": "By Löwdin's projections at x = 0.5 and one k-point, which can make like atoms differ, it has 11% on Ti1 (mostly d), 8% on Mo4 (mostly d), 8% on Mo2 (mostly d), 7% on Mo1 (mostly d), 7% on Mo5 (mostly d) and 7% on Mo3 (mostly d), and 10% on the half of the atoms that is furthest from the defect.", "bonds_and_near_distances_that_change_most_Å_from_-1_to_-2": ["Mo4–S5 2.385 → 2.397", "Mo2–S3 2.385 → 2.397", "Mo2–S4 2.384 → 2.396", "Mo4–S6 2.385 → 2.397", "S6–Mo5 2.385 → 2.397", "S5–Mo5 2.385 → 2.397"], "columns": "atom | place at x = 0, in Å from the defect's middle | move to x = 1, in Å | moments at x = 0 and 1, in μB | Bader charges likewise", "nearest_atoms": ["Ti1 | 0.00 0.00 0.00 | 0.00 0.00 0.00 | 0.10 0.00 | 1.70 1.69", "S1 | 1.60 -0.93 1.52 | -0.01 0.01 0.01 | 0.02 0.00 | -0.76 -0.78", "S2 | 1.60 -0.93 -1.52 | -0.01 0.01 -0.01 | 0.02 0.00 | -0.76 -0.78", "S3 | -1.60 -0.93 -1.52 | 0.01 0.01 -0.01 | 0.02 0.00 | -0.77 -0.78", "S4 | -1.61 -0.93 1.52 | 0.01 0.01 0.01 | 0.02 0.00 | -0.76 -0.78", "S5 | 0.00 1.86 -1.52 | 0.00 -0.02 -0.01 | 0.02 0.00 | -0.76 -0.78", "S6 | 0.00 1.86 1.52 | 0.00 -0.02 0.01 | 0.02 0.00 | -0.76 -0.78", "Mo1 | 3.19 -0.01 0.00 | -0.01 0.01 0.00 | 0.10 0.00 | 1.31 1.28", "Mo2 | -3.20 -0.01 0.00 | 0.01 0.01 0.00 | 0.10 0.00 | 1.31 1.28", "Mo3 | 1.60 -2.77 0.00 | -0.01 0.00 0.00 | 0.09 0.00 | 1.31 1.28", "Mo4 | -1.59 2.78 0.00 | -0.01 -0.01 0.00 | 0.10 0.00 | 1.31 1.28", "Mo5 | 1.59 2.78 0.00 | 0.00 -0.01 0.00 | 0.09 0.00 | 1.31 1.28"]}, "curves_in_HSE06": {"columns": "x | Q in u½Å | the cell's energy in eV above its own minimum, of Ti_Mo(-1) | of Ti_Mo(-2). Brackets mark a point that the curve leaves out, as one charge's electrons are changing their state there or before it, and a dash one that wasn't obtained.", "points": ["-11.08 | -5.19 | 2.609 | 3.120", "-8.22 | -3.85 | 1.408 | 1.787", "-5.45 | -2.55 | 0.607 | 0.862", "-2.67 | -1.25 | 0.143 | 0.275", "0.00 | 0.00 | 0.000 | 0.020", "0.50 | 0.23 | 0.005 | 0.005", "1.00 | 0.47 | 0.020 | 0.000", "3.63 | 1.70 | 0.253 | 0.138", "6.49 | 3.04 | (0.791) | 0.597", "9.44 | 4.42 | (1.642) | 1.397", "12.55 | 5.88 | (2.868) | 2.598"]}, "host_crystal": {"primitive_cell_Å": ["3.1690 0.0000 0.0000", "-1.5845 2.7444 0.0000", "0.0000 0.0000 12.3240"], "supercell_matrix": [[4, 0, 0], [0, -1, -1], [3, 5, 0]], "nearest_image_Å": 12.7, "means_over_directions_in_r²SCAN": {"optical_permittivity": 11.87, "static_permittivity": 12.0, "mean_longitudinal_optical_phonon_meV": 49}, "masses_of_one_band_and_valley_in_HSE06": {"electron": {"density_of_states": 1.8, "harmonic_mean": 0.58}, "hole": {"density_of_states": 0.68, "harmonic_mean": 0.67}}}, "notes_on_the_results": {"notes_with_values_in_HSE06_unless_they_name_another_method": ["In HISS the level stops moving along the line before it reaches the valence band. An excited state, which an extended curve may follow, or other motions could still take it there, so this doesn't show that holes are captured slowly.", "In HISS the carrier moves to other atoms on the way to the valence band, and the curves follow it. Its first orbital might still reach the band."]}, "run_times": ["HSE06 relaxation and search for lower electronic states in our DFT code, 3 runs (120 atoms): 26 to 44 s each on one H100.", "HSE06 in our DFT code: both charges' relaxations, the points of both curves, and the searches for lower electronic states (120 atoms): 147 s on one H100.", "HSE06 relaxation of the perfect supercell, and band edges in the primitive cell, in our DFT code (120 atoms): 12 s on one H100.", "HSE06 electron–phonon couplings with the band edges in our DFT code (120 atoms): 66 s on one H100.", "DD-r²SCAN in our DFT code: both charges' relaxations, the points of both curves, and the searches for lower electronic states (120 atoms): 160 s on one H100.", "DD-r²SCAN relaxation of the perfect supercell, and band edges in the primitive cell, in our DFT code (120 atoms): 14 s on one H200.", "HISS in our DFT code: both charges' relaxations, the points of both curves, and the searches for lower electronic states (120 atoms): 252 s on one H100.", "HISS relaxation of the perfect supercell, and band edges in the primitive cell, in our DFT code (120 atoms): 26 s on one H100.", "r²SCAN in our DFT code: both charges' relaxations, the points of both curves, and the searches for lower electronic states (120 atoms): 798 s on 32 vCPUs (AMD EPYC 9755).", "r²SCAN relaxation of the perfect supercell, and band edges in the primitive cell, in our DFT code (120 atoms): 13 s on 32 vCPUs (AMD EPYC)."]}